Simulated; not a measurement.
{"formula": "EuScGe", "space_group": "I4/mmm", "property": "electric field gradients and quadrupole couplings", "method": {"name": "r²SCAN", "program": "dft", "known_error": "In our tests on 74 crystals, none a known magnet or with a U, 83 quadrupole couplings lay typically 10% from the measured ones, but small ones can be far off, and in four salts with nearly degenerate d orbitals Fe's Mössbauer splittings were mostly 1.6 to 3 times too large."}, "notes": ["The gradients are for atoms at rest. Vzz is the tensor's principal value of largest size. A coupling is the size of eQVzz/h, for the isotope's tabulated quadrupole moment Q (Stone, IAEA, INDC(NDS)-0833, 2021).", "Spin–orbit coupling is left out, which can move the gradients at and beside Eu. In our tests it moved some heavy elements' by next to nothing, and Bi's in Bi₂Se₃ by over half.", "We haven't compared a gradient at Eu with measurement, so the known error doesn't cover it.", "The gradients are those of the magnetic state, whose order, uneven filling of the orbitals or slight distortion can give a site a gradient or an asymmetry that the structure's symmetry forbids. Where it makes a site's atoms differ, the largest is given. An NQR line leaves out the hyperfine field of that order, which would split it.", "The remaining notes are on the crystal's structure and ground state.", "r²SCAN puts Eu's filled 4f levels too high, which narrows the gap of a compound of divalent Eu or closes it, and its volume can be 5% too small.", "r²SCAN can choose the wrong magnetic order in a metal."], "caution": "Some of these results are doubtful; see the notes after them.", "values": {"sites": {"Eu": {"Vzz_1e21_V_per_m2": -1.9, "asymmetry": 0.0, "isotope": "151Eu", "quadrupole_coupling_size_MHz": 41.4, "highest_NQR_line_MHz": 12.4}, "Sc": {"Vzz_1e21_V_per_m2": 3.25, "asymmetry": 0.13, "Vzz_axis": "at right angles to c", "isotope": "45Sc", "quadrupole_coupling_size_MHz": 17.3, "highest_NQR_line_MHz": 3.69}, "Ge": {"Vzz_1e21_V_per_m2": -1.4, "asymmetry": 0.0, "isotope": "73Ge", "quadrupole_coupling_size_MHz": 6.64, "highest_NQR_line_MHz": 1.11}}}, "structure": {"cell": {"a": 4.386, "c": 15.999}, "sites": [["Eu", "4e", 0, 0, 0.1756], ["Sc", "4c", 0, 0.5, 0], ["Ge", "4e", 0, 0, 0.3809]], "relaxed_in": "r²SCAN", "starting_structure": "a calculated one from the Materials Project"}, "ground_state": {"method": "r²SCAN", "program": "dft", "energy_above_hull_meV_per_atom": 16, "magnetic_order": "antiferromagnetic"}, "notes_on_the_results": {"notes": ["Among the atoms of Sc, Vzz lies along 2 different directions.", "At Eu and Ge, a coarser mesh of k-points may change the gradient by up to a quarter, or by 0.04 × 10²¹ V/m² where it is small."]}, "run_times": {"this_property": ["r²SCAN single point with electric field gradients, 2 runs (12 atoms, spin-polarised): 29 s (288 k-points) and 36 s (600 k-points) on 16 vCPUs (AMD EPYC)."]}}